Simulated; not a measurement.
{"formula": "Ba4SrHf5O15", "space_group": "R-3m", "property": "infrared spectrum", "method": {"name": "r²SCAN, from the harmonic vibrations at Γ and the Born charges", "program": "dft", "known_error": "In our tests of r²SCAN on 200 measured infrared and Raman lines of 41 crystals, half of the frequencies were within 1.6% and nine in ten within 7%, soft ones worst, but no intensity was compared with a measurement."}, "notes": ["By symmetry, the optical modes are 8A1g + 10Eg, seen in Raman spectra alone; 11A2u + 14Eu, seen in infrared spectra alone; and 3A1u + 2A2g, seen in neither.", "Only a few kinds of bond are examined in naming a mode's motion, so it may also stretch others.", "The lines are at their harmonic, transverse frequencies, and a negative one is imaginary. Stability away from Γ wasn't calculated. Intensities are areas, averaged over directions and for a mole of the formula as it's written. A relative one has the largest as 100, and is null where symmetry forbids the line. Brackets give the direction of the field that is absorbed. Only the main shares of the kinetic energy are given.", "The values leave out spin–orbit coupling.", "The remaining notes are on the crystal's structure and ground state.", "The gap in r²SCAN is typically 20 to 30% too narrow, by our tests."], "caution": "Some of these results are doubtful; see the notes after them.", "values": {"infrared_active_lines": 25, "strongest_line_cm-1": null, "as_calculated_for_the_unstable_structure": {"strongest_line_cm-1": 196, "its_intensity_km_per_mol": 10138, "total_intensity_km_per_mol": 29239, "highest_polar_longitudinal_frequency_cm-1": 825, "lines": [{"frequency_cm-1": -84, "symmetry": "A1u", "relative_intensity": null, "raman_active": false, "kinetic_energy": "O 100%"}, {"frequency_cm-1": -4, "symmetry": "Eu (⊥ c)", "relative_intensity": 4, "raman_active": false, "kinetic_energy": "O 62%, Sr 34%"}, {"frequency_cm-1": 57, "symmetry": "Eu (⊥ c)", "relative_intensity": 5, "raman_active": false, "kinetic_energy": "Sr 49%, O 42%"}, {"frequency_cm-1": 73, "symmetry": "Eg", "relative_intensity": null, "raman_active": true, "kinetic_energy": "Ba 55%, Hf 25%, O 19%"}, {"frequency_cm-1": 73, "symmetry": "A2u (∥ c)", "relative_intensity": 6, "raman_active": false, "kinetic_energy": "Sr 81%"}, {"frequency_cm-1": 86, "symmetry": "Eu (⊥ c)", "relative_intensity": 5, "raman_active": false, "kinetic_energy": "Ba 65%, Hf 23%"}, {"frequency_cm-1": 87, "symmetry": "Eg", "relative_intensity": null, "raman_active": true, "kinetic_energy": "O 73%, Ba 21%"}, {"frequency_cm-1": 96, "symmetry": "A2g", "relative_intensity": null, "raman_active": false, "kinetic_energy": "O 100%"}, {"frequency_cm-1": 98, "symmetry": "A1g", "relative_intensity": null, "raman_active": true, "kinetic_energy": "Ba 91%"}, {"frequency_cm-1": 99, "symmetry": "A2u (∥ c)", "relative_intensity": 0, "raman_active": false, "kinetic_energy": "Ba 86%"}, {"frequency_cm-1": 100, "symmetry": "A1g", "relative_intensity": null, "raman_active": true, "kinetic_energy": "Ba 89%"}, {"frequency_cm-1": 105, "symmetry": "Eg", "relative_intensity": null, "raman_active": true, "kinetic_energy": "Ba 95%"}, {"frequency_cm-1": 109, "symmetry": "A2u (∥ c)", "relative_intensity": 7, "raman_active": false, "kinetic_energy": "Ba 68%, Hf 18%"}, {"frequency_cm-1": 110, "symmetry": "Eu (⊥ c)", "relative_intensity": 11, "raman_active": false, "kinetic_energy": "Ba 72%, Hf 15%"}, {"frequency_cm-1": 132, "symmetry": "Eu (⊥ c)", "relative_intensity": 0, "raman_active": false, "kinetic_energy": "Hf 48%, O 28%, Ba 24%"}, {"frequency_cm-1": 133, "symmetry": "Eg", "relative_intensity": null, "raman_active": true, "kinetic_energy": "Hf 40%, O 36%, Ba 24%"}, {"frequency_cm-1": 151, "symmetry": "A1g", "relative_intensity": null, "raman_active": true, "kinetic_energy": "Hf 76%"}, {"frequency_cm-1": 154, "symmetry": "A2u (∥ c)", "relative_intensity": 0, "raman_active": false, "kinetic_energy": "Hf 78%"}, {"frequency_cm-1": 170, "symmetry": "A1u", "relative_intensity": null, "raman_active": false, "kinetic_energy": "O 100%"}, {"frequency_cm-1": 186, "symmetry": "A2g", "relative_intensity": null, "raman_active": false, "kinetic_energy": "O 100%"}, {"frequency_cm-1": 195, "symmetry": "A2u (∥ c)", "relative_intensity": 49, "raman_active": false, "kinetic_energy": "O 64%, Hf 32%"}, {"frequency_cm-1": 196, "symmetry": "Eu (⊥ c)", "relative_intensity": 100, "raman_active": false, "kinetic_energy": "O 65%, Hf 30%"}, {"frequency_cm-1": 208, "symmetry": "Eu (⊥ c)", "relative_intensity": 0, "raman_active": false, "kinetic_energy": "O 86%"}, {"frequency_cm-1": 209, "symmetry": "Eg", "relative_intensity": null, "raman_active": true, "kinetic_energy": "O 63%, Hf 34%"}, {"frequency_cm-1": 212, "symmetry": "A1u", "relative_intensity": null, "raman_active": false, "kinetic_energy": "O 100%"}, {"frequency_cm-1": 218, "symmetry": "A2u (∥ c)", "relative_intensity": 1, "raman_active": false, "kinetic_energy": "Hf 91%"}, {"frequency_cm-1": 219, "symmetry": "Eu (⊥ c)", "relative_intensity": 0, "raman_active": false, "kinetic_energy": "Hf 72%, O 26%"}, {"frequency_cm-1": 219, "symmetry": "A1g", "relative_intensity": null, "raman_active": true, "kinetic_energy": "Hf 93%"}, {"frequency_cm-1": 221, "symmetry": "Eg", "relative_intensity": null, "raman_active": true, "kinetic_energy": "Hf 90%"}, {"frequency_cm-1": 223, "symmetry": "Eu (⊥ c)", "relative_intensity": 0, "raman_active": false, "kinetic_energy": "O 64%, Hf 32%"}, {"frequency_cm-1": 297, "symmetry": "Eu (⊥ c)", "relative_intensity": 0, "raman_active": false, "kinetic_energy": "O 96%"}, {"frequency_cm-1": 301, "symmetry": "Eg", "relative_intensity": null, "raman_active": true, "kinetic_energy": "O 97%"}, {"frequency_cm-1": 373, "symmetry": "Eg", "relative_intensity": null, "raman_active": true, "kinetic_energy": "O 99%"}, {"frequency_cm-1": 375, "symmetry": "Eu (⊥ c)", "relative_intensity": 0, "raman_active": false, "kinetic_energy": "O 98%"}, {"frequency_cm-1": 385, "symmetry": "A1g", "relative_intensity": null, "raman_active": true, "kinetic_energy": "O 97%"}, {"frequency_cm-1": 390, "symmetry": "A2u (∥ c)", "relative_intensity": 0, "raman_active": false, "kinetic_energy": "O 97%"}, {"frequency_cm-1": 402, "symmetry": "A1g", "relative_intensity": null, "raman_active": true, "kinetic_energy": "O 93%"}, {"frequency_cm-1": 409, "symmetry": "A2u (∥ c)", "relative_intensity": 0, "raman_active": false, "kinetic_energy": "O 93%"}, {"frequency_cm-1": 528, "symmetry": "Eu (⊥ c)", "relative_intensity": 54, "raman_active": false, "kinetic_energy": "O 99%", "motion": "stretches Hf–O"}, {"frequency_cm-1": 532, "symmetry": "A2u (∥ c)", "relative_intensity": 32, "raman_active": false, "kinetic_energy": "O 99%", "motion": "stretches Hf–O"}, {"frequency_cm-1": 549, "symmetry": "Eg", "relative_intensity": null, "raman_active": true, "kinetic_energy": "O 99%", "motion": "stretches Hf–O"}, {"frequency_cm-1": 557, "symmetry": "Eu (⊥ c)", "relative_intensity": 11, "raman_active": false, "kinetic_energy": "O 99%", "motion": "stretches Hf–O"}, {"frequency_cm-1": 576, "symmetry": "Eg", "relative_intensity": null, "raman_active": true, "kinetic_energy": "O 100%", "motion": "stretches Hf–O"}, {"frequency_cm-1": 587, "symmetry": "Eu (⊥ c)", "relative_intensity": 0, "raman_active": false, "kinetic_energy": "O 100%", "motion": "stretches Hf–O"}, {"frequency_cm-1": 749, "symmetry": "A1g", "relative_intensity": null, "raman_active": true, "kinetic_energy": "O 97%", "motion": "stretches Hf–O"}, {"frequency_cm-1": 752, "symmetry": "A2u (∥ c)", "relative_intensity": 0, "raman_active": false, "kinetic_energy": "O 97%", "motion": "stretches Hf–O"}, {"frequency_cm-1": 813, "symmetry": "A1g", "relative_intensity": null, "raman_active": true, "kinetic_energy": "O 100%", "motion": "stretches Hf–O"}, {"frequency_cm-1": 825, "symmetry": "A2u (∥ c)", "relative_intensity": 0, "raman_active": false, "kinetic_energy": "O 100%", "motion": "stretches Hf–O"}]}}, "structure": {"cell": {"a": 5.892, "c": 36.061}, "sites": [["Ba", "6c", 0, 0, 0.1999], ["Ba", "6c", 0, 0, 0.3996], ["Sr", "3a", 0, 0, 0], ["Hf", "3b", 0, 0, 0.5], ["Hf", "6c", 0, 0, 0.0995], ["Hf", "6c", 0, 0, 0.3003], ["O", "9e", 0.5, 0, 0], ["O", "18h", 0.1654, 0.8346, 0.9341], ["O", "18h", 0.1666, 0.8334, 0.1332]], "relaxed_in": "r²SCAN", "starting_structure": "a calculated one from the Materials Project"}, "ground_state": {"method": "r²SCAN", "program": "dft", "energy_above_hull_meV_per_atom": 9, "magnetic_order": "none"}, "notes_on_the_results": {"notes": ["No line or strength counts as a value, since the structure is unstable.", "The Born charges, as means over directions and each element's atoms, are 2.72 for Ba, 2.59 for Sr, 5.75 for Hf and −2.81 for O. A line's dipole needn't follow from the mean Born charges, since their principal values run from −4.57 to −1.80 for O.", "An imaginary frequency means that in r²SCAN the crystal would distort along that vibration. Moving the atoms along the vibration at 84i cm⁻¹ would lower the space group to R32."]}, "run_times": {"this_property": ["r²SCAN DFPT Γ-point phonons, permittivity and Born charges with their ground state (25 atoms, 32 k-points, further k-points of its own for the field's response): 4.8 min on 4 vCPUs (Intel Xeon 6975P-C)."]}}